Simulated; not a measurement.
{"formula": "Ca7H12At2", "space_group": "P-6", "property": "refractive index and optical absorption", "method": {"name": "r²SCAN by independent particles, moved to HSE06's gap, without excitons, local fields, phonons or spin–orbit coupling", "program": "dft", "known_error": "In our tests on 54 crystals with direct gaps over 1.2 eV, it missed the refractive index measured below the gap by 3% on average, while Abbe numbers were about a quarter too high, and absorption near the edge was often only half the measured."}, "notes": ["If p, d or f levels of At form a band edge, spin–orbit coupling mixes them, which can brighten a weak or forbidden transition, though not one that parity forbids, and can shrink the spread between polarisations.", "The onsets rest on HSE06's gap, which is too narrow in such halides, and leave out excitons, which lower a real edge and so take back part of that error. In our tests on five, that gap lay from 1.5 eV under the measured edge of absorption to 0.3 above it.", "The remaining notes are on the crystal's structure and ground state.", "Nearly all the compounds of At from which the hull is built are copies of like elements' compounds, so a missing competing phase is likelier than usual.", "Spin–orbit coupling, left out unless a result names it, is strong in At. In our r²SCAN tests it raised four astatides' formation energies by 0.2 eV per At atom, lowered KAtF₄'s by as much, and narrowed the astatides' gaps by up to 0.9 eV.", "The gap in r²SCAN is typically 20 to 30% too narrow, by our tests.", "With spin–orbit coupling a gap in r²SCAN is usually too narrow, so it needn't be nearer the real one than the gap without."], "caution": "Some of these results are doubtful; see the notes after them.", "structure": {"cell": {"a": 9.732, "c": 3.867}, "sites": [["Ca", "1a", 0, 0, 0], ["Ca", "3j", 0.3945, 0.077, 0], ["Ca", "3k", 0.0889, 0.7167, 0.5], ["H", "3j", 0.1214, 0.2661, 0], ["H", "3j", 0.4165, 0.3599, 0], ["H", "3k", 0.0482, 0.4334, 0.5], ["H", "3k", 0.2059, 0.1033, 0.5], ["At", "1c", "1/3", "2/3", 0], ["At", "1f", "2/3", "1/3", 0.5]], "relaxed_in": "r²SCAN", "starting_structure": "a guess, made by putting other elements into another crystal's structure, with its cell estimated from like compounds, by learned potentials and a fit to DFT's volumes"}, "values": {"refractive_index_at_long_wavelengths": 2.13, "electronic_permittivity": 4.52, "refractive_index_at_589_nm": 2.22, "refractive_index_at_589_nm_by_polarisation": {"across c": 2.23, "along c": 2.19}, "birefringence_at_long_wavelengths": 0.027, "birefringence_at_589_nm": 0.041, "abbe_number": 17, "onset_of_direct_absorption_at_1_per_μm_eV": 4.39, "onset_above_band_gap_eV": 0.63, "onset_of_direct_absorption_at_10_per_μm_eV": 4.6, "direct_absorption_at_589_nm_per_μm": 0, "efficiency_of_an_ideal_solar_cell_0.5_μm_thick_by_direct_absorption_percent": 0.0}, "ground_state": {"method": "r²SCAN", "program": "dft", "energy_above_hull_meV_per_atom": 69, "magnetic_order": "none"}, "notes_on_the_results": {"notes": ["Every transition is moved up by 0.57 eV, which makes the least direct gap 4.31 eV, as in HSE06. The band gap in HSE06 is 3.76 eV, and without phonons nothing is absorbed between the two.", "The transition across r²SCAN's least direct gap, at K, is forbidden or nearly so: its Kane energy 2|p|²/m is under 0.01 eV. The first transition at that point whose mean Kane energy is 1 eV or more lies 0.12 eV higher.", "Some polarisation reaches 1 per μm at 4.38 eV, and at 4.58 eV all of them do, a spread of 0.20 eV. By axis, it is first reached at 4.38 eV across c and 4.58 eV along c.", "Up to 11 eV, the mean ε₂, smoothed by 0.1 eV, has a peak of 11 at 5.7 eV.", "Spin–orbit coupling, which is left out, narrows the least direct gap by 0.48 eV, and may move the onsets by as much."]}, "run_times": {"this_property": ["HSE06 single point with band energies (21 atoms, 20 k-points, bands at 5 k-points): 61 s on 16 vCPUs (Intel Xeon).", "r²SCAN single point with independent-particle optics, 2 runs (21 atoms, 63 k-points): 59 s (1 k-point for the optics, 73 empty bands) and 16 min (102 empty bands, k·p interpolation between the k-points) on 4 vCPUs (Intel Xeon).", "Together these used 83 vCPU-minutes."]}}